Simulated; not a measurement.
{"formula": "Mg2Hg2OF6", "space_group": "Fd-3m", "property": "band gap under pressure", "method": {"name": "r²SCAN, from cells of slightly less and more volume with the shape and atoms relaxed, at 0 K", "program": "dft", "known_error": "In our tests of r²SCAN on nine mostly stiff crystals without moments, the gap's dE/d ln V was on average 1.0 eV from the measured one and its dE/dP 7 meV per GPa, though a soft crystal's error per GPa can be many times that."}, "notes": ["The slopes leave out spin–orbit coupling, which can change them.", "The remaining notes are on the crystal's structure and ground state.", "The gap of a halide in r²SCAN is typically 25 to 35% too narrow, by our tests.", "With spin–orbit coupling a gap in r²SCAN is usually too narrow, so it needn't be nearer the real one than the gap without."], "structure": {"origin_choice": 2, "cell": {"a": 10.309}, "sites": [["Mg", "16c", 0, 0, 0], ["Hg", "16d", 0.5, 0.5, 0.5], ["O", "8b", 0.375, 0.375, 0.375], ["F", "48f", 0.3207, 0.125, 0.125]], "relaxed_in": "r²SCAN", "starting_structure": "a guess, made by putting other elements into another crystal's structure, and relaxing or resizing it with learned potentials"}, "values": {"gap_slope_with_pressure_meV_per_GPa": 15.0, "gap_slope_with_log_volume_eV": -1.64, "least_direct_gap_slope_with_log_volume_eV": -1.53, "hydrostatic_bulk_modulus_GPa": 110}, "ground_state": {"method": "r²SCAN", "program": "dft", "energy_above_hull_meV_per_atom": 0, "band_gap_eV": 1.71, "band_gap_with_spin_orbit_eV": 1.52, "magnetic_order": "none"}, "notes_on_the_results": {"notes": ["With 2% less and more volume (steps of 0.02 in ln V), and the shape and atoms relaxed, the pressure changes by +2.30 and −2.09 GPa, which is a bulk modulus of 110 GPa.", "The r²SCAN gap changes by +33 meV when squeezed and by −33 meV when stretched, so dE/d ln V is −1.64 eV and dE/dP is 15.0 meV per GPa.", "The least direct gap changes by +31 meV when squeezed and by −30 meV when stretched, so its dE/d ln V is −1.53 eV and its dE/dP is 14.0 meV per GPa."]}, "run_times": {"this_property": ["r²SCAN relaxation in a fixed cell, 3 runs (22 atoms, 5×5×5 k-mesh): from 5 s (2 steps) to 11 s (3 steps) on 16 vCPUs (Intel Xeon), summing to 24 s.", "r²SCAN single point with band energies, 3 runs (22 atoms, bands at 10 k-points): from 11 s (3×3×3 k-mesh) to 15 s (4×4×4 k-mesh) on 4 vCPUs (Intel Xeon), summing to 39 s.", "Together these used 9.0 vCPU-minutes."]}}